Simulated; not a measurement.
{"material": "amorphous SiO₂/largely crystalline HfO₂ with an oxide layer of P, at 10.9×10¹⁴ cations/cm²", "family": "thinner and thicker dipole layers between amorphous silica and largely crystalline hafnia", "design": {"dopant": "P", "codopant": null, "share": 50, "cations": 12}, "added_cations_1e14_per_cm2": {"P": 10.88}, "method": "Learned potentials made this structure. NEP89 quenched the two films, and PET-MAD relaxed them, and then, with every mass set to 25 u, melted the middle of the stack at 5000 K, held it at 3200 K for 4.5 ps, cooled it to 1400 K in 9 ps and then to 100 K, and relaxed it. r²SCAN at 500 eV (PAW, Γ point, dipole correction) then relaxed it for up to 12 steps, towards 0.12 eV/Å. Atoms tagged 0 stayed where the potentials put them, and those tagged 2 moved as one body. The undoped stacks' and crystalline oxides' values were calculated beforehand in the DFT code, with the same PAW files. A threshold shift is the vacuum step of a blank, which is the same stack with a layer of HfO₂, less this stack's. In trials with P alone, at eight cations a cell, no chain of bonds joined the silica to the hafnia in 3 of 16 cells. The shift of such a cell is that of two separate faces with the oxide between them, and not of a bonded gate stack. The blank's layer has as many cations as this one. What HSE06 adds to the blank is taken from a blank with eight. No cell was tested for whether bonds still join the silica to the hafnia.", "check_against_measurements": "At this dose the method failed its check. With La, Al and Y, mean shifts from the blank were 0.37 V off, where predicting no shift gives 0.29, though the three came out in the measured order. From the stack with no layer, which wasn't the check's zero, they were 0.20 V off. The measured values were interpolated or scaled from other doses, and the other elements and quantities are unchecked at this one. No measured shift was compared for P.", "limits": "There is no silicon channel, gate metal or fixed charge, and the layer was put at the interface by hand. The potentials have no explicit long-range electrostatics. PET-MAD's energies favour large dipoles more than r²SCAN's do, so it probably exaggerates differences between layers. The slab's free faces can set its gap. The melt's height is fixed by an assumed volume for each oxide, which the added thickness mostly repeats.", "note": "This is one small glass. Its step scatters from glass to glass by 0.6 to 1.2 V, depending on the layer, so only the mean of many is a prediction. A state's shares are as the DFT code divides it among the atoms, and another division would give other shares.", "zero_of_the_shifts": "The blank only adds HfO₂ to HfO₂, which should shift nothing, yet its vacuum step lies 0.41 ± 0.05 V from that of the stack with no layer, for an unknown cause. So the zero of these shifts is unsure by about that much, and those from the blank were mostly more negative than the measured ones.", "threshold_shift_of_all_cells_V": {"mean": -1.039, "standard_error": 0.156, "cells": 119, "mean_from_the_stack_with_no_layer": -0.634}, "r2SCAN": {"vacuum_step_hafnia_less_silica_eV": -0.26, "slab_gap_eV": 3.955, "highest_filled_state_shares": {"Si": 0.0, "O": 0.94, "Hf": 0.02, "P": 0.04}, "lowest_empty_state_shares": {"Si": 0.0, "O": 0.43, "Hf": 0.57, "P": 0.0}, "threshold_shift_V": -0.445, "largest_force_left_eV_per_angstrom": 0.054, "dopants": {"P": {"effective_coordination_number": 3.82, "oxygen_bond_angstrom": 1.534, "share_of_its_oxygens_on_Si": 0.15, "share_of_its_oxygens_on_Hf": 0.56}}, "Si_O_Si_bridges": 45, "oxygens_on_one_Si": 6, "O_O_bonds": 0}, "structure_from_the_learned_potentials": {"cell_angstrom": [10.5, 10.5, 32.0], "elements": "Si Si O O Si O Si O O O O O Si O O O Si O O O O Si O O Si O O O O O Si O O O O O O Si O O Si O O O Si O O O O O O Si O Si O O O Si O Si Si O Si Si Si Si Si O Si O Si O O O O Hf O Hf O O Hf O O Hf Hf Hf O Hf Hf O Hf O O O O O O O O Hf Hf O O O Hf Hf O Hf O O O O O Hf O O Hf Hf O O O Hf O O O O O Hf O O O Hf Hf O O O O Hf Hf Hf O O O O O O O O O O O P O O O P O P O P O O O O P O O O O O O P O O P O P O P O P O O P P O", "tags": "111011001010100101001111001110011000111011100111001000000111101000000110222122221111121121111222212122212212221121122211112111211122212211212121111111111111111111111111111111111111111111", "positions_angstrom": [[8.972, 8.955, 11.048], [0.468, 4.872, 11.276], [9.354, 7.79, 9.972], [8.092, 8.083, 7.717], [0.229, 2.894, 9.022], [6.248, 7.098, 15.07], [3.524, 4.917, 7.742], [3.116, 3.634, 6.798], [0.691, 0.896, 12.693], [4.098, 6.416, 5.251], [4.254, 3.065, 11.323], [0.769, 2.7, 5.822], [0.165, 10.01, 13.339], [2.774, 8.664, 6.221], [2.64, 6.227, 7.384], [7.738, 2.016, 9.575], [5.498, 5.743, 5.883], [0.202, 4.372, 9.756], [1.29, 6.825, 5.295], [4.812, 10.078, 5.815], [2.926, 8.316, 10.49], [4.346, 4.482, 10.51], [7.706, 6.521, 13.117], [3.722, 0.431, 10.803], [6.309, 0.128, 6.009], [5.06, 5.32, 7.389], [6.587, 6.853, 10.39], [1.51, 6.076, 11.169], [3.301, 4.485, 9.271], [6.863, 2.955, 7.452], [2.055, 2.389, 6.778], [5.164, 1.834, 9.221], [5.5, 7.672, 12.706], [10.346, 6.828, 7.636], [1.585, 2.335, 8.336], [8.13, 5.674, 8.73], [8.817, 1.942, 12.072], [7.839, 1.224, 10.98], [6.278, 1.154, 11.498], [6.619, 6.899, 5.827], [10.444, 2.047, 11.833], [0.069, 1.836, 10.23], [5.811, 4.489, 9.799], [3.594, 10.123, 8.25], [2.75, 7.057, 5.99], [7.562, 8.738, 11.796], [4.019, 5.9, 11.261], [5.339, 9.043, 10.245], [6.418, 1.572, 5.25], [9.166, 7.465, 5.395], [8.652, 10.409, 10.437], [3.431, 10.082, 6.643], [10.021, 4.987, 5.884], [7.791, 7.989, 6.11], [2.642, 0.963, 6.28], [6.151, 4.342, 5.276], [6.517, 0.387, 7.594], [2.812, 6.976, 11.464], [10.154, 9.037, 12.151], [3.833, 9.589, 9.858], [4.849, 1.625, 10.803], [9.66, 3.036, 7.805], [7.095, 5.409, 9.976], [9.029, 7.041, 8.556], [10.364, 6.546, 6.025], [6.956, 3.012, 5.819], [6.589, 1.735, 8.479], [8.534, 3.008, 5.423], [9.867, 3.431, 6.23], [0.618, 3.506, 12.156], [6.182, 8.12, 11.277], [7.341, 9.453, 5.556], [5.986, 7.432, 26.744], [8.378, 9.181, 24.737], [3.178, 0.432, 26.692], [7.168, 4.483, 19.714], [5.656, 2.182, 24.933], [9.795, 0.428, 25.222], [5.985, 0.432, 26.744], [3.128, 9.183, 24.735], [7.546, 7.257, 16.864], [0.561, 6.148, 22.056], [7.448, 4.14, 23.159], [3.955, 3.374, 21.333], [10.265, 9.383, 18.717], [7.129, 9.181, 26.322], [8.284, 7.507, 22.543], [5.648, 0.365, 20.614], [4.544, 7.432, 25.218], [7.693, 6.161, 18.664], [8.304, 9.589, 22.479], [10.469, 7.3, 19.656], [9.962, 10.278, 16.78], [5.656, 5.681, 24.932], [3.128, 2.183, 24.735], [0.736, 0.429, 26.748], [3.128, 5.685, 24.735], [9.771, 0.32, 23.169], [8.426, 3.933, 26.696], [6.95, 6.013, 23.019], [1.881, 5.679, 26.322], [5.985, 3.933, 26.746], [0.406, 9.18, 24.934], [3.394, 8.714, 17.343], [7.13, 5.681, 26.323], [1.881, 2.18, 26.322], [0.632, 4.494, 20.348], [7.13, 2.181, 26.323], [0.736, 3.93, 26.75], [3.176, 3.932, 26.691], [6.209, 3.349, 21.029], [9.192, 9.275, 20.721], [8.377, 2.183, 24.738], [1.734, 6.251, 20.208], [8.518, 8.43, 18.331], [3.177, 7.432, 26.694], [9.793, 7.43, 25.223], [4.544, 3.933, 25.218], [6.366, 8.907, 21.05], [2.18, 2.605, 21.67], [0.918, 8.422, 17.225], [8.548, 7.352, 20.216], [0.405, 5.68, 24.936], [4.742, 3.849, 23.119], [9.713, 3.347, 15.725], [5.203, 7.213, 23.137], [0.405, 2.18, 24.938], [0.575, 1.753, 22.359], [9.82, 0.874, 18.964], [3.458, 5.348, 20.81], [0.737, 7.43, 26.747], [1.882, 9.178, 26.321], [9.793, 3.929, 25.223], [6.992, 0.574, 22.453], [8.426, 7.432, 26.697], [8.427, 0.43, 26.695], [5.802, 8.057, 17.323], [4.819, 7.588, 21.246], [4.545, 0.433, 25.22], [6.445, 2.512, 22.882], [5.656, 9.183, 24.932], [4.754, 1.513, 22.025], [8.377, 5.684, 24.737], [5.063, 9.976, 18.737], [2.277, 6.512, 18.065], [8.435, 4.2, 13.725], [8.88, 5.262, 21.113], [7.909, 0.924, 16.067], [2.472, 7.38, 15.558], [8.265, 5.498, 15.94], [8.523, 3.08, 19.16], [8.511, 4.095, 15.416], [4.623, 2.056, 19.46], [2.677, 7.42, 13.064], [8.127, 8.893, 15.732], [4.728, 8.614, 18.217], [6.433, 6.163, 21.018], [2.34, 9.465, 21.064], [7.478, 0.958, 19.87], [6.095, 6.55, 13.694], [7.155, 3.29, 15.686], [4.404, 7.557, 19.258], [9.499, 1.917, 21.128], [6.005, 1.814, 17.323], [1.616, 7.631, 14.215], [5.744, 4.024, 18.406], [1.345, 9.199, 14.151], [9.748, 5.664, 12.068], [5.561, 5.214, 13.433], [10.307, 3.809, 22.747], [1.676, 9.598, 19.692], [4.874, 2.764, 18.076], [1.638, 10.392, 22.041], [3.892, 9.67, 21.098], [8.874, 10.206, 15.778], [0.409, 6.819, 14.191], [6.589, 1.8, 15.858], [7.718, 4.659, 11.346], [8.383, 5.244, 12.614], [2.436, 7.908, 21.377], [10.327, 4.885, 21.617], [3.693, 3.006, 17.265], [9.446, 10.44, 14.339], [2.207, 7.684, 17.117], [8.821, 1.69, 19.751], [5.731, 1.354, 14.782]]}, "structure_after_r2SCAN": {"cell_angstrom": [10.5, 10.5, 32.0], "elements": "Si Si O O Si O Si O O O O O Si O O O Si O O O O Si O O Si O O O O O Si O O O O O O Si O O Si O O O Si O O O O O O Si O Si O O O Si O Si Si O Si Si Si Si Si O Si O Si O O O O Hf O Hf O O Hf O O Hf Hf Hf O Hf Hf O Hf O O O O O O O O Hf Hf O O O Hf Hf O Hf O O O O O Hf O O Hf Hf O O O Hf O O O O O Hf O O O Hf Hf O O O O Hf Hf Hf O O O O O O O O O O O P O O O P O P O P O O O O P O O O O O O P O O P O P O P O P O O P P O", "tags": "111011001010100101001111001110011000111011100111001000000111101000000110222122221111121121111222212122212212221121122211112111211122212211212121111111111111111111111111111111111111111111", "positions_angstrom": [[8.983, 8.986, 10.998], [0.473, 4.93, 11.194], [9.366, 7.814, 9.939], [8.092, 8.083, 7.717], [0.235, 2.912, 9.003], [6.168, 6.83, 14.984], [3.524, 4.917, 7.742], [3.116, 3.634, 6.798], [0.774, 0.979, 12.606], [4.098, 6.416, 5.251], [4.242, 3.075, 11.308], [0.769, 2.7, 5.822], [0.204, 10.092, 13.2], [2.774, 8.664, 6.221], [2.64, 6.227, 7.384], [7.736, 2.045, 9.564], [5.498, 5.743, 5.883], [0.223, 4.405, 9.684], [1.29, 6.825, 5.295], [4.812, 10.078, 5.815], [2.918, 8.34, 10.358], [4.345, 4.491, 10.503], [7.694, 6.479, 13.047], [3.731, 0.437, 10.794], [6.309, 0.128, 6.009], [5.06, 5.32, 7.389], [6.607, 6.858, 10.365], [1.513, 6.122, 11.06], [3.297, 4.468, 9.261], [6.863, 2.955, 7.452], [2.055, 2.389, 6.778], [5.16, 1.837, 9.212], [5.517, 7.646, 12.672], [10.346, 6.828, 7.636], [1.585, 2.335, 8.336], [8.13, 5.674, 8.73], [8.836, 1.966, 12.037], [7.839, 1.25, 10.965], [6.281, 1.167, 11.474], [6.619, 6.899, 5.827], [10.456, 2.112, 11.8], [0.06, 1.865, 10.205], [5.8, 4.491, 9.777], [3.594, 10.123, 8.25], [2.75, 7.057, 5.99], [7.599, 8.727, 11.78], [4.016, 5.947, 11.17], [5.353, 9.053, 10.243], [6.418, 1.572, 5.25], [9.166, 7.465, 5.395], [8.612, 10.427, 10.389], [3.431, 10.082, 6.643], [10.021, 4.987, 5.884], [7.791, 7.989, 6.11], [2.642, 0.963, 6.28], [6.151, 4.342, 5.276], [6.517, 0.387, 7.594], [2.811, 7.02, 11.337], [10.237, 9.11, 12.003], [3.854, 9.611, 9.836], [4.847, 1.639, 10.8], [9.66, 3.036, 7.805], [7.085, 5.401, 9.953], [9.029, 7.041, 8.556], [10.364, 6.546, 6.025], [6.956, 3.012, 5.819], [6.589, 1.735, 8.479], [8.534, 3.008, 5.423], [9.867, 3.431, 6.23], [0.604, 3.585, 12.1], [6.21, 8.125, 11.259], [7.341, 9.453, 5.556], [5.965, 7.601, 26.313], [8.357, 9.35, 24.305], [3.157, 0.6, 26.26], [7.153, 4.599, 19.356], [5.636, 2.351, 24.502], [9.774, 0.597, 24.791], [5.964, 0.601, 26.313], [3.108, 9.352, 24.303], [7.572, 7.333, 16.577], [0.533, 6.284, 21.692], [7.461, 4.3, 22.691], [3.941, 3.506, 20.937], [10.289, 9.525, 18.367], [7.108, 9.35, 25.89], [8.277, 7.647, 22.112], [5.676, 0.537, 20.248], [4.523, 7.601, 24.786], [7.623, 6.318, 18.336], [8.288, 9.729, 22.057], [10.498, 7.429, 19.28], [9.929, 10.321, 16.423], [5.636, 5.85, 24.501], [3.107, 2.352, 24.304], [0.715, 0.597, 26.316], [3.107, 5.854, 24.304], [9.762, 0.47, 22.737], [8.405, 4.102, 26.265], [6.922, 6.157, 22.629], [1.86, 5.848, 25.891], [5.964, 4.102, 26.314], [0.385, 9.349, 24.503], [3.47, 8.888, 17.002], [7.11, 5.85, 25.891], [1.86, 2.348, 25.891], [0.65, 4.61, 19.989], [7.109, 2.35, 25.891], [0.715, 4.099, 26.319], [3.155, 4.1, 26.259], [6.218, 3.414, 20.606], [9.224, 9.416, 20.321], [8.357, 2.352, 24.306], [1.731, 6.371, 19.86], [8.565, 8.53, 17.967], [3.157, 7.601, 26.262], [9.772, 7.598, 24.791], [4.524, 4.102, 24.787], [6.39, 9.088, 20.696], [2.176, 2.751, 21.308], [0.993, 8.566, 16.905], [8.578, 7.479, 19.858], [0.385, 5.848, 24.504], [4.772, 4.033, 22.69], [9.896, 3.383, 15.589], [5.195, 7.397, 22.717], [0.384, 2.349, 24.506], [0.559, 1.906, 21.968], [9.846, 1.029, 18.542], [3.485, 5.507, 20.418], [0.716, 7.598, 26.316], [1.861, 9.347, 25.89], [9.772, 4.098, 24.792], [7.031, 0.76, 22.02], [8.406, 7.601, 26.266], [8.406, 0.599, 26.264], [5.934, 8.46, 16.84], [4.82, 7.728, 20.83], [4.524, 0.602, 24.788], [6.464, 2.661, 22.505], [5.635, 9.351, 24.5], [4.753, 1.655, 21.665], [8.357, 5.852, 24.306], [5.077, 10.207, 18.38], [2.392, 6.7, 17.82], [8.583, 4.206, 13.605], [8.894, 5.389, 20.683], [7.785, 0.879, 15.817], [2.536, 7.426, 15.328], [8.469, 5.564, 15.761], [8.517, 3.227, 18.73], [8.699, 4.143, 15.3], [4.521, 2.266, 19.07], [2.693, 7.539, 12.893], [8.153, 8.886, 15.321], [4.854, 8.845, 17.81], [6.419, 6.277, 20.645], [2.362, 9.618, 20.653], [7.503, 1.091, 19.434], [6.073, 6.431, 13.556], [7.335, 3.369, 15.586], [4.66, 7.716, 18.802], [9.521, 2.086, 20.691], [5.896, 1.932, 16.954], [1.634, 7.704, 14.045], [5.737, 4.175, 18.014], [1.342, 9.268, 14.038], [9.738, 5.752, 11.919], [5.566, 5.122, 13.148], [10.279, 3.949, 22.361], [1.716, 9.761, 19.277], [4.813, 2.958, 17.693], [1.637, 10.526, 21.624], [3.909, 9.819, 20.696], [8.813, 10.238, 15.459], [0.445, 6.87, 13.991], [6.613, 1.943, 15.565], [7.748, 4.621, 11.278], [8.424, 5.246, 12.516], [2.467, 8.049, 20.939], [10.322, 5.017, 21.232], [3.666, 3.238, 16.845], [9.386, 10.561, 14.04], [2.292, 7.847, 16.856], [8.836, 1.839, 19.321], [5.849, 1.677, 14.364]]}, "run_times": ["melt and quench of 2 cells with the learned potential PET-MAD, 64 runs (186 atoms): 3,452 to 8,199 s each on 4 vCPUs (AMD EPYC, Intel Xeon).", "r²SCAN relaxation, 126 runs (186 atoms): 158 to 898 s each on 16 vCPUs (AMD EPYC, Intel Xeon).", "HSE06 single point, 4 runs (186 atoms): 742 to 1,096 s each on 16 vCPUs (AMD EPYC)."]}